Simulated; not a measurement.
{"formula": "La2MgO2Se2", "space_group": "P-4m2", "property": "orbital make-up of the electronic states", "method": {"name": "r²SCAN, with Löwdin's projections of the states", "program": "our DFT code", "known_error": "In our tests on 61 crystals, our DFT code and VASP agreed within 0.05 eV on a centre and 1 point on a share nine times in ten, but another choice of orbitals often changes a share by 10 to 60% of itself, and typically moves a centre by 0.1 eV, or by 0.3 for an early metal's d and 0.7 for a metal's p."}, "notes": ["Our DFT code projects the states on free atoms' orbitals, made orthogonal by Löwdin's method, and our own script averages over energy, so counts and shares are approximate.", "A shell's centre is the mean energy of the middle 80% of its filled states, over all its element's atoms, and its marks are the means around their 10% and 90% points. Its count includes its share of the bonds, so a formally empty shell has one too.", "What a shell has below the lowest energy that is counted, as in the 2s bands of N, O and F, is left out, so its count can be short.", "Energies are from the valence-band top, and states are counted down to −12 eV. A shell may have gaps between its marks, so its centre is a mean and needn't be a level. Weight in a distant band can pull a mark far out, and the centre too.", "The shares of the highest filled and the lowest empty state are means over any states that are degenerate with them. Those within 0.3 eV can differ, since a flatter band nearby can outweigh that state.", "The rest of the states lies in shells that aren't named, such as most elements' outer s, or in no orbital, as between the atoms. Most metals' empty p shells aren't projected on, so their neighbours' counts and shares take in part of that weight.", "The d shell of La is wide enough to take in part of the neighbours' states, so its weight in the filled states can be too high.", "The f shell of La is empty in the free atom, so its count is mixed in from other states, and its weight in the filled states depends much on the projection.", "r²SCAN puts the empty f levels of La too low, so their share of the lowest empty states can be too high.", "These states are calculated without spin–orbit coupling, which would split Se 4p.", "The remaining notes are on the crystal's structure and ground state.", "The gap in r²SCAN is typically 20 to 30% too narrow, by our tests."], "values": {"filled_shells": {"La 5d": {"electrons_per_atom": 1.3, "centre_eV": -2.81, "lower_mark_eV": -5.4, "upper_mark_eV": -1.3}, "La 4f": {"electrons_per_atom": 0.2, "centre_eV": -1.98, "lower_mark_eV": -3.1, "upper_mark_eV": -0.7}, "O 2p": {"electrons_per_atom": 4.7, "centre_eV": -2.53, "lower_mark_eV": -3.3, "upper_mark_eV": -1.4}, "Se 4p": {"electrons_per_atom": 5.1, "centre_eV": -1.44, "lower_mark_eV": -3.0, "upper_mark_eV": -0.4}}, "shares_within_0.3_eV_of_the_valence_band_top_percent": {"Se 4p": 86, "O 2p": 5, "La 5d": 5, "La 4f": 2, "the rest": 2}, "shares_within_0.3_eV_of_the_conduction_band_bottom_percent": {"La 5d": 39, "La 4f": 22, "O 2p": 2, "Se 4p": 2, "the rest": 35}, "shares_of_the_highest_filled_state_percent": {"Se 4p": 86, "O 2p": 9, "La 5d": 2, "La 4f": 1, "the rest": 2}, "shares_of_the_lowest_empty_state_percent": {"La 5d": 46, "La 4f": 18, "the rest": 36}}, "structure": {"cell": {"a": 4.05, "c": 9.328}, "sites": [["La", "2g", 0, 0.5, 0.3675], ["Mg", "1a", 0, 0, 0], ["O", "1c", 0.5, 0.5, 0.5], ["O", "1d", 0, 0, 0.5], ["Se", "2g", 0, 0.5, 0.825]], "relaxed_in": "r²SCAN", "starting_structure": "a calculated one, made by putting other elements into a structure from the Materials Project or the Crystallography Open Database and relaxing it with the learned potential PET-OMat"}, "ground_state": {"method": "r²SCAN", "program": "our DFT code", "energy_above_hull_meV_per_atom": 53, "magnetic_order": "none"}, "run_times": {"this_property": ["Our DFT code, r²SCAN single point with density of states (7 atoms, 108 k-points, 1,176-point k-mesh for the density of states): 39 s on 4 vCPUs (AMD EPYC)."]}}